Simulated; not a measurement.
{"formula": "K2MgMnCl6", "space_group": "R-3m", "property": "magnetic ground state among collinear orders", "method": {"name": "r²SCAN+U+rVV10 (U = 1.7 eV on Mn)", "program": "dft", "known_error": "On oxides and halides with a U in our tests, it told rightly whether a magnet has a net moment or is an antiferromagnet in 158 of 184, missed measured ordered moments by 0.3 μB on average, and gave an order to 10 of 11 that really have none. Its competing phases and elements may have used any of our builds. Put on one zero, their energies agreed within 0.13 meV per atom in nine of ten, but about one magnetic run in fifty ended in another state."}, "notes": ["The moments are spins alone, and a site's is that within a sphere whose radius is about 0.4 of its atom's shortest bond.", "A label such as Mn1 counts that element's sites, in the structure's order.", "In our tests on five chlorides and bromides, the gap in r²SCAN with a U was up to 1.5 eV too narrow."], "caution": "Some of these results are doubtful; see the notes after them.", "structure": {"cell": {"a": 6.981, "c": 35.516}, "sites": [["K", "6c", 0, 0, 0.1239], ["K", "6c", 0, 0, 0.2908], ["Mg", "6c", 0, 0, 0.4136], ["Mn", "3a", 0, 0, 0], ["Mn", "3b", 0, 0, 0.5], ["Cl", "18h", 0.1642, 0.8358, 0.4565], ["Cl", "18h", 0.1672, 0.8328, 0.041]], "relaxed_in": "r²SCAN+U+rVV10 (U = 1.7 eV on Mn)", "starting_structure": "a calculated one from the Alexandria database"}, "values": {"magnetic_order": "antiferromagnetic", "kind_of_order_is_decided_in_this_method": true, "net_moment_μB_per_formula_unit": 0.0, "site_moments_μB": {"Mn1": [4.46, -4.46], "Mn2": [4.46, -4.46]}, "list_of_orders": [{"order": "the ground state's order (spins opposed in 2/3 of the Mn1–Mn1 pairs at 6.98 Å, 2/3 of the Mn2–Mn2 pairs at 6.98 Å and 2/3 of the Mn1–Mn2 pairs at 7.16 Å)", "energy_meV_per_magnetic_atom": -1.7}, {"order": "spins opposed in 2/3 of the Mn1–Mn1 pairs at 6.98 Å, 2/3 of the Mn2–Mn2 pairs at 6.98 Å and half of the Mn1–Mn2 pairs at 7.16 Å", "energy_meV_per_magnetic_atom": -1.6}, {"order": "spins opposed in 2/3 of the Mn1–Mn1 pairs at 6.98 Å, 2/3 of the Mn2–Mn2 pairs at 6.98 Å and 1/3 of the Mn1–Mn2 pairs at 7.16 Å", "energy_meV_per_magnetic_atom": -1.4}, {"order": "parallel spins", "energy_meV_per_magnetic_atom": 0}]}, "ground_state": {"method": "r²SCAN+U+rVV10", "program": "dft", "energy_above_hull_meV_per_atom": 34}, "notes_on_the_results": {"notes": ["By their coarse meshes of k-points, the list's energies can be several meV off.", "Spins are opposed in 2/3 of the Mn1–Mn1 pairs at 6.98 Å and in 2/3 of the Mn2–Mn2 pairs at 6.98 Å. The spins form alternating (110) layers, 3.5 Å apart. With its spins parallel, the net moment is 5.00 μB per formula unit, which counts the spin outside the spheres too.", "This is the lowest state found from seven collinear starts. The list's distances and energies, per Mn, are from rougher runs with fewer k-points, on the structure relaxed from parallel spins. With the full k-points, and relaxed only where that promised a gain, this state lies 1.7 meV per Mn below parallel spins. Relaxing this order promised next to no gain, so its structure is the one to which the parallel start relaxed. The list leaves out further states, from −1.1 up."]}}